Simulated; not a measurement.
{"formula": "Sr3Mn2MoO9", "space_group": "P-3m1", "property": "band gap", "method": {"name": "HSE06, without phonons or spin–orbit coupling", "program": "dft", "known_error": "In our tests HSE06 and r²SCAN disagreed on which magnets are half-metals, as on Co₂MnSi and Co₂FeSi, and we have no test of one spin's gap against measurement."}, "notes": ["Those differ slightly, which adds to the error of any difference between the runs, and can by itself fail a check.", "HSE06 exaggerates a metal's splitting of the spins, and can make a half-metal of one that really has no such gap, or no moments.", "The calculation keeps the crystal's symmetry, so it could miss a gap that needs orbitals or charges to order, or atoms to pair.", "The remaining notes are on the crystal's structure and ground state.", "r²SCAN+U can choose the wrong magnetic order, or give one to a crystal that really has none."], "caution": "The crystal's structure or ground state is in some doubt; see the notes after the results.", "values": {"band_gap_eV": 0.0, "gap_of_one_spin_eV": 3.02, "sizes_of_the_largest_moments_within_atomic_spheres_μB": {"Mn": 3.47}}, "structure": {"cell": {"a": 5.556, "c": 6.843}, "sites": [["Sr", "1a", 0, 0, 0], ["Sr", "2d", "1/3", "2/3", 0.3154], ["Mn", "2d", "1/3", "2/3", 0.8415], ["Mo", "1b", 0, 0, 0.5], ["O", "3e", 0.5, 0, 0], ["O", "6i", 0.1621, 0.8379, 0.6606]], "relaxed_in": "r²SCAN+U (U = 1.7 eV on Mn and 2.7 eV on Mo)", "starting_structure": "a calculated one from the Alexandria database"}, "ground_state": {"method": "r²SCAN+U", "program": "dft", "energy_above_hull_meV_per_atom": 9, "band_gap_eV": 0.0, "magnetic_order": "ferromagnetic", "kind_of_order_is_decided_in_this_method": false}, "notes_on_the_results": {"notes": ["The valence and conduction bands overlap, by at least 0.43 eV.", "It is a half-metal in HSE06: the minority spin has a gap of 3.02 eV, with the Fermi level about 2.4 eV above the gap's lower edge.", "In r²SCAN+U it is a half-metal too.", "The remaining notes are on the crystal's structure and ground state.", "The Mn ions lie on a symmetry axis and, by a rough count from the net moment, may have their d level partly filled, and no run started from a Jahn–Teller distortion that alternates from ion to ion. So r²SCAN+U could have missed a gap that needs such a distortion, or an order of the orbitals or charges.", "The crystal comes out as a metal with its U, which suits insulators: a U favours moments, and an order of charges or orbitals that would open a gap can be missed."]}, "run_times": {"this_property": ["HSE06 single point with band energies (15 atoms, 100 k-points, bands at 8 k-points, spin-polarised): 73 s on 16 vCPUs (AMD EPYC).", "PBEsol+U single point, 6 runs (15 atoms, 18 k-points, spin-polarised): 7 to 18 s each on 4 vCPUs (AMD EPYC), summing to 71 s.", "PBEsol+U search for the lowest filling of the orbitals (15 atoms, 18 k-points, spin-polarised, light settings): 26 s on 4 vCPUs (AMD EPYC).", "HSE06 single point with band energies (15 atoms, 100 k-points, bands at 8 k-points, spin-polarised): 4.6 min on 16 vCPUs (AMD EPYC).", "Together these used 1.7 vCPU-hours."]}}